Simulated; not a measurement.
{"material": "HfO2 with Gd on 6.25% of the cation sites and compensating vacancies on 1.56% of the O sites, as a (001) film at -3% biaxial strain", "wanted": "its permittivity, stiffness and piezoelectric constants", "series": ["Fluorite oxides with 2 Gd on cation sites and 1 anion vacancy, in a cell of 32 formula units, as a (001) film at -3% strain: the host changes", "HfO2 with 2 X on cation sites and 1 anion vacancy, in a cell of 32 formula units, as a (001) film at -3% strain: the element X changes", "HfO2 with 2 Gd on cation sites and 1 anion vacancy, in a cell of 32 formula units, as a (001) film: the strain changes"], "method": "Plane-wave PAW DFT in our DFT code, at 0 K, in a neutral periodic cell of 32 formula units, Hf30Gd2O63, with a smooth cutoff centred at 570 eV (510 in HSE06). Structures were searched with the learned potential PET-MAD, and relaxed on the forces of r²SCAN+rVV10. The cations are in one fixed quasi-random arrangement. Vacancies and guest anions are on the lowest sites that a search of each stress-free phase found. The search for the tetragonal phase leans against forms in which Hf and Zr lose their eighth bond, so such a form can lie lower. The film is a bulk cell with no surfaces, whose plane is held at this strain from the same composition's stress-free polar phase (positive is tensile). It can stretch and shear out of that plane. The other phases are clamped to that plane, each in the lowest of the orientations that fit it best. One that wasn't found may last in an orientation that fits less well. The 4f shell of Gd is held in the core. Values in r²SCAN, PBEsol and LDA are each relaxed again in that functional, on its own lattice. Gaps are between the last filled and the first empty level on four k-points that include Γ, after a search for lower electronic states, and HSE06's are on the r²SCAN+rVV10 structures. Optical permittivities and Born charges are by perturbation theory, on k-points that our DFT code refines. The ions' harmonic response, the stiffness and the Berry phases are by finite differences on the k-point (¼, ¼, ¼).", "definitions": "Permittivities are relative and at fixed strain, stiffnesses are at fixed field, and piezoelectric constants are the proper ones. All are those of one domain, with no part from moving walls, hopping defects or a change of phase. Axes 1, 2 and 3 are x, y and z, which lie along or near each cell's a, b and c. In the polar phase a is the long axis, and c points along the polarisation as counted from the fluorite structure. The tetragonal phase has a cell like the fluorite's, and its fourfold axis is that of its largest shift, which is usually a. d33f is along the normal of the film, with the plane across it clamped. A mean is a third of the trace. Stiffnesses are the slopes of the stress in the strained state, and C13 is that of σ3. The effective polar frequency is that at which one vibration with all the Born charges' strength would give the ions' part of the permittivity. The shifts are means along axis 3, for a field or a strain along it, and linearity is tested only there. Coordinations are Hoppe's effective ones.", "known_errors": ["Mean errors of r²SCAN+rVV10 against measurements at room temperature, with marks that were set beforehand: monoclinic and polar fluorites' static permittivity, 17% on 4 values (mark 25%); bulk yttria-stabilised zirconia's static permittivity, 21% on 4 values (mark 20%) and 44% on 1 change with doping, which misses; doped tetragonal and cubic films' static permittivity, 41% on 6 values (mark 25%), which misses; yttria-stabilised zirconia's optical permittivity, 9% on 1 value (mark 10%).", "For HfO2 and its alloys alone, the sizes were off by these amounts: static permittivity −31 to +145% (8 values).", "For ZrO2 and its alloys alone, the sizes were off by these amounts: static permittivity −11 to +27% (6 values); optical permittivity +9% (1 value).", "Laboratories differ by up to about half on these permittivities. Stiffnesses, piezoelectric constants, strained films and uncompensated vacancies weren't checked against measurements.", "Against denser k-meshes, in one or two doped cells, the semilocal permittivities, stiffnesses and e33 moved by 0.2% at most, and the shears' e by under 2%, but the one k-point splits tetragonal HfO2's two equal principal values by up to 6%.", "In 16 polar cells VASP, along our DFT code's patterns of shifts, differed on average by 2.9% in the ions' part of ε33, 3.7% in e33 and 0.6% in C33.", "In 3 doped hafnias, the standard deviation between two or three quasi-random arrangements was 0 to 2% in the monoclinic phase's mean static permittivity, 1 to 5% in the polar one's, 18 to 39% in the tetragonal one's and 7 to 43% in e33.", "In 5 doped zirconias, the standard deviation between two or three quasi-random arrangements was 0 to 1% in the monoclinic phase's mean static permittivity, 1 to 10% in the polar one's, 2 to 7% in the tetragonal one's and 3 to 32% in e33."], "doubts": ["Some of these results are doubtful; see the notes after them."], "phases": {"polar orthorhombic (Pca2₁)": {"mean_static_permittivity": {"r²SCAN+rVV10": 19.8, "r²SCAN": 20.1, "PBEsol": 20.9, "LDA": 20.2}, "static_permittivity_normal_to_the_film": {"r²SCAN+rVV10": 22.1, "r²SCAN": 22.3, "PBEsol": 22.9, "LDA": 22.1}, "static_permittivity_11_22_33": {"r²SCAN+rVV10": [17.2, 20.0, 22.1], "r²SCAN": [17.5, 20.4, 22.3], "PBEsol": [18.1, 21.6, 22.9], "LDA": [17.5, 21.0, 22.1]}, "mean_optical_permittivity": {"r²SCAN+rVV10": 4.72, "r²SCAN": 4.7, "PBEsol": 5.12, "LDA": 5.15}, "e33_C_per_m2": {"r²SCAN+rVV10": -0.71, "r²SCAN": -0.49, "PBEsol": -0.59, "LDA": -0.82}, "e31_C_per_m2": {"r²SCAN+rVV10": -0.58, "r²SCAN": -0.62, "PBEsol": -0.49, "LDA": -0.38}, "e32_C_per_m2": {"r²SCAN+rVV10": -1.71, "r²SCAN": -1.59, "PBEsol": -1.58, "LDA": -1.63}, "e15_C_per_m2": {"r²SCAN+rVV10": 0.07, "r²SCAN": 0.05, "PBEsol": 0.09, "LDA": 0.13}, "e24_C_per_m2": {"r²SCAN+rVV10": 0.81, "r²SCAN": 0.81, "PBEsol": 0.86, "LDA": 0.9}, "d33f_pm_per_V": {"r²SCAN+rVV10": -1.72, "r²SCAN": -1.18, "PBEsol": -1.47, "LDA": -1.95}, "C11_C22_C33_GPa": {"r²SCAN+rVV10": [469, 393, 433], "r²SCAN": [460, 398, 435], "PBEsol": [448, 379, 419], "LDA": [474, 395, 437]}, "C23_C13_C12_GPa": {"r²SCAN+rVV10": [156, 153, 215], "r²SCAN": [157, 148, 210], "PBEsol": [153, 151, 209], "LDA": [162, 166, 226]}, "C44_C55_C66_GPa": {"r²SCAN+rVV10": [96, 100, 147], "r²SCAN": [95, 97, 144], "PBEsol": [89, 93, 138], "LDA": [93, 100, 146]}, "gap_eV": {"r²SCAN+rVV10": 3.78, "r²SCAN": 3.85, "PBEsol": 3.34, "LDA": 3.29, "HSE06": 4.88}, "lattice_constants_A": {"r²SCAN+rVV10": [5.093, 4.885, 5.183], "r²SCAN": [5.109, 4.898, 5.196], "PBEsol": [5.09, 4.885, 5.183], "LDA": [5.043, 4.846, 5.142]}, "what_explains_them_in_r²SCAN+rVV10": {"angles_deg": [89.6, 89.9, 90.0], "volume_per_cation_site_A3": 32.24, "density_g_per_cm3": 10.747, "by_element": {"Gd": {"coordination": 6.3, "bond_A": 2.269, "bader_charge_e": 2.19, "mean_born_charge_e": 4.08, "shift_against_O_pm_per_MV_per_cm": 1.07, "shift_against_O_pm_per_percent_of_strain": -1.55}, "Hf": {"coordination": 6.7, "bond_A": 2.106, "bader_charge_e": 2.72, "mean_born_charge_e": 5.18, "shift_against_O_pm_per_MV_per_cm": 0.69, "shift_against_O_pm_per_percent_of_strain": -0.67}, "O": {"coordination": 3.4, "bond_A": 2.109, "bader_charge_e": -1.36, "mean_born_charge_e": -2.6}}, "mean_stress_in_the_plane_GPa": -15.2, "anions'_mean_polar_shift_A": 0.293, "vacancies'_and_guest_anions'_sites": [{"what": "anion vacancy", "bonded_sites": ["Gd", "Hf", "Hf"], "nearest_dopant_A": 2.0}], "effective_polar_frequency_per_cm": 325, "ions'_part_of_the_permittivity_33": {"linear": 17.4, "between fields of ±1 MV/cm": 17.4}, "with_the_ions_clamped": {"e33_C_per_m2": 0.64, "C33_GPa": 470}, "ions'_part_of_e33_C_per_m2": {"linear": -1.35, "between strains of ±0.5%": -1.35}}}, "tetragonal (P4₂/nmc)": {"orientation": "It has its fourfold axis along the film's normal.", "mean_static_permittivity": {"r²SCAN+rVV10": 40.1, "PBEsol": 42.1, "LDA": 33.9}, "static_permittivity_normal_to_the_film": {"r²SCAN+rVV10": 19.1, "PBEsol": 20.6, "LDA": 21.1}, "static_permittivity's_principal_values": {"r²SCAN+rVV10": [19.1, 48.1, 53.2], "PBEsol": [20.5, 51.1, 54.6], "LDA": [21.0, 39.6, 41.3]}, "mean_optical_permittivity": {"r²SCAN+rVV10": 4.74, "PBEsol": 5.15, "LDA": 5.19}, "gap_eV": {"r²SCAN+rVV10": 4.63, "PBEsol": 4.12, "LDA": 4.15, "HSE06": 5.77}, "lattice_constants_A": {"r²SCAN+rVV10": [5.093, 4.885, 5.214], "PBEsol": [5.09, 4.885, 5.203], "LDA": [5.043, 4.846, 5.14]}, "share_of_Hf_and_Zr_with_eight_bonds_of_those_that_vacancies_allow": {"r²SCAN+rVV10": 0.95, "PBEsol": 0.95, "LDA": 0.99}, "no_value": {"r²SCAN": "It relaxed to a structure nearer to the polar phase. It ended 0.12 Å rms from the pure polar phase, with 0 atoms over 0.7 Å from its sites, and 4% of the way to another variant of it."}, "what_explains_them_in_r²SCAN+rVV10": {"volume_per_cation_site_A3": 32.43, "density_g_per_cm3": 10.684, "by_element": {"Gd": {"coordination": 7.7, "bond_A": 2.32, "bader_charge_e": 2.21, "mean_born_charge_e": 4.03, "shift_against_O_pm_per_MV_per_cm": 0.5}, "Hf": {"coordination": 6.7, "bond_A": 2.123, "bader_charge_e": 2.73, "mean_born_charge_e": 5.26, "shift_against_O_pm_per_MV_per_cm": 0.53}, "O": {"coordination": 3.4, "bond_A": 2.133, "bader_charge_e": -1.37, "mean_born_charge_e": -2.63}}, "mean_stress_in_the_plane_GPa": -10.1, "anions'_mean_tetragonal_shift_along_a_b_c_A": [0.06, 0.01, 0.23], "vacancies'_and_guest_anions'_sites": [{"what": "anion vacancy", "bonded_sites": ["Hf", "Hf", "Hf", "Hf"], "nearest_dopant_A": 4.1}], "effective_polar_frequency_per_cm": 211, "ions'_part_of_the_permittivity_33": {"linear": 14.5, "between fields of ±1 MV/cm": 14.5}}}, "monoclinic (P2₁/c)": {"orientation": "It has its long axis (when stress-free) along the film's normal and its twofold axis in the film's plane.", "mean_static_permittivity": {"r²SCAN+rVV10": 16.3, "r²SCAN": 16.7, "PBEsol": 17.1, "LDA": 16.4}, "static_permittivity_normal_to_the_film": {"r²SCAN+rVV10": 14.4, "r²SCAN": 14.7, "PBEsol": 15.1, "LDA": 14.4}, "static_permittivity's_principal_values": {"r²SCAN+rVV10": [14.1, 16.9, 17.8], "r²SCAN": [14.3, 17.4, 18.3], "PBEsol": [14.7, 17.8, 18.8], "LDA": [14.2, 17.0, 18.1]}, "mean_optical_permittivity": {"r²SCAN+rVV10": 4.57, "r²SCAN": 4.53, "PBEsol": 4.94, "LDA": 4.98}, "gap_eV": {"r²SCAN+rVV10": 4.2, "r²SCAN": 4.28, "PBEsol": 3.74, "LDA": 3.67, "HSE06": 5.35}, "lattice_constants_A": {"r²SCAN+rVV10": [5.093, 4.885, 5.42], "r²SCAN": [5.109, 4.898, 5.454], "PBEsol": [5.09, 4.885, 5.43], "LDA": [5.043, 4.846, 5.376]}, "what_explains_them_in_r²SCAN+rVV10": {"angles_deg": [97.6, 90.1, 90.0], "volume_per_cation_site_A3": 33.42, "density_g_per_cm3": 10.367, "by_element": {"Gd": {"coordination": 6.7, "bond_A": 2.258, "bader_charge_e": 2.18, "mean_born_charge_e": 3.95, "shift_against_O_pm_per_MV_per_cm": 0.4}, "Hf": {"coordination": 6.5, "bond_A": 2.095, "bader_charge_e": 2.7, "mean_born_charge_e": 5.12, "shift_against_O_pm_per_MV_per_cm": 0.39}, "O": {"coordination": 3.3, "bond_A": 2.102, "bader_charge_e": -1.36, "mean_born_charge_e": -2.57}}, "mean_stress_in_the_plane_GPa": -14.8, "vacancies'_and_guest_anions'_sites": [{"what": "anion vacancy", "bonded_sites": ["Hf", "Hf", "Hf"], "nearest_dopant_A": 3.4}], "effective_polar_frequency_per_cm": 363, "ions'_part_of_the_permittivity_33": {"linear": 10.0, "between fields of ±1 MV/cm": 10.0}}}}, "changes": {"from": "HfO2 with Gd on 6.25% of the cation sites and compensating vacancies on 1.56% of the O sites, as a (001) film at 0% biaxial strain", "the polar phase's static permittivity normal to the film": {"r²SCAN+rVV10": -0.2, "r²SCAN": -0.7, "PBEsol": -0.4, "LDA": 0.1, "methods_agree_on_the_sign": "too close to tell"}, "the polar phase's e33, in C/m²": {"r²SCAN+rVV10": 0.71, "r²SCAN": 0.79, "PBEsol": 0.73, "LDA": 0.65, "methods_agree_on_the_sign": "yes"}, "the polar phase's d33 with its plane clamped, in pm/V": {"r²SCAN+rVV10": 1.98, "r²SCAN": 2.14, "PBEsol": 2.11, "LDA": 1.9, "methods_agree_on_the_sign": "yes"}, "the monoclinic phase's static permittivity normal to the film, with its long axis (when stress-free) along the film's normal and its twofold axis in the film's plane": {"r²SCAN+rVV10": -0.3, "r²SCAN": -0.4, "PBEsol": -0.3, "LDA": -0.2, "methods_agree_on_the_sign": "too close to tell"}}, "r²SCAN+rVV10_structure_of_the_polar_phase": {"cell_A": [[10.187, 0.0, 0.0], [0.0, 9.77, 0.0], [0.01, 0.065, 10.365]], "fractional_positions": {"Gd": "0.9881 0.9965 0.9944; 0.7591 0.4991 0.7438", "Hf": "0.9834 0.9892 0.5014; 0.0200 0.7556 0.7483; 0.0198 0.7596 0.2495; 0.9839 0.4882 0.9992; 0.9847 0.4868 0.4973; 0.0149 0.2609 0.7498; 0.0192 0.2621 0.2524; 0.7640 0.9825 0.7453; 0.7691 0.9926 0.2537; 0.7383 0.7678 0.0171; 0.7339 0.7607 0.4948; 0.7682 0.4892 0.2514; 0.7335 0.2599 0.0038; 0.7341 0.2561 0.4992; 0.4837 0.9911 0.9964; 0.4814 0.9923 0.4965; 0.4981 0.7648 0.7413; 0.5150 0.7605 0.2480; 0.4861 0.4878 0.0044; 0.4862 0.4859 0.5035; 0.5187 0.2550 0.7527; 0.5178 0.2596 0.2513; 0.2601 0.9920 0.7494; 0.2665 0.9910 0.2482; 0.2339 0.7573 0.9997; 0.2312 0.7580 0.4970; 0.2707 0.4855 0.7514; 0.2698 0.4898 0.2528; 0.2329 0.2636 0.0052; 0.2335 0.2591 0.5009", "O": "0.8589 0.8372 0.8690; 0.8777 0.8418 0.6236; 0.8734 0.8504 0.3766; 0.8760 0.8476 0.1340; 0.9421 0.5859 0.8181; 0.8168 0.5843 0.5412; 0.9407 0.5822 0.3067; 0.8084 0.5826 0.0524; 0.8757 0.3389 0.8795; 0.8799 0.3496 0.6231; 0.8708 0.3502 0.3756; 0.8802 0.3550 0.1282; 0.9335 0.0788 0.7888; 0.8087 0.0772 0.5600; 0.9371 0.0880 0.3202; 0.8077 0.0916 0.0794; 0.6183 0.8621 0.8714; 0.6239 0.8925 0.6232; 0.6183 0.8956 0.3751; 0.6282 0.9042 0.1267; 0.5824 0.6469 0.5939; 0.6876 0.6662 0.3109; 0.5678 0.6619 0.0680; 0.6174 0.3897 0.8800; 0.6256 0.3831 0.6202; 0.6225 0.3993 0.3754; 0.6304 0.3975 0.1285; 0.6805 0.1461 0.8293; 0.5653 0.1551 0.5718; 0.6834 0.1622 0.3210; 0.5590 0.1642 0.0685; 0.3651 0.8534 0.8726; 0.3748 0.8539 0.6193; 0.3687 0.8512 0.3720; 0.3837 0.8523 0.1209; 0.4553 0.5853 0.8213; 0.3246 0.5917 0.5737; 0.4384 0.5889 0.3242; 0.3184 0.5875 0.0704; 0.3717 0.3504 0.8763; 0.3809 0.3489 0.6270; 0.3735 0.3516 0.3785; 0.3796 0.3513 0.1288; 0.4346 0.0806 0.8131; 0.3129 0.0871 0.5679; 0.4361 0.0866 0.3172; 0.3150 0.0849 0.0636; 0.1233 0.8863 0.8660; 0.1292 0.8965 0.6213; 0.1204 0.8986 0.3749; 0.1381 0.8896 0.1288; 0.1949 0.6579 0.8147; 0.0675 0.6584 0.5667; 0.1874 0.6611 0.3194; 0.0619 0.6644 0.0629; 0.1235 0.3976 0.8770; 0.1327 0.3974 0.6282; 0.1240 0.3985 0.3768; 0.1317 0.4070 0.1284; 0.1787 0.1573 0.8280; 0.0635 0.1646 0.5643; 0.1889 0.1636 0.3196; 0.0708 0.1742 0.0807"}}, "notes_on_the_results": {"doubts": ["The methods disagree widely on the polar phase's e33, in C/m²: from -0.82 to -0.49."]}, "run_times": ["one phase's search with PET-MAD, and its r²SCAN+rVV10 relaxations in our DFT code, 3 runs (95 atoms): 1,047 to 1,539 s each on 4 vCPUs (AMD EPYC).", "one phase's search with PET-MAD, and its r²SCAN+rVV10 relaxations in our DFT code, 3 runs (95 atoms): 1,189 to 1,769 s each on 8 vCPUs (AMD EPYC).", "one phase's r²SCAN+rVV10 relaxations in our DFT code as a clamped film, with starts and steps from PET-MAD, 3 runs (95 atoms): 340 to 490 s each on 8 vCPUs (Intel Xeon).", "r²SCAN+rVV10 relaxations and responses to fields and strains, for 3 phases, in our DFT code (95 atoms): 8,132 s on 16 vCPUs (Intel Xeon).", "the phases relaxed again in r²SCAN, in our DFT code, with steps from PET-MAD (95 atoms): 514 s on 8 vCPUs (Intel Xeon).", "r²SCAN relaxations and responses to fields and strains, for 2 phases, in our DFT code (95 atoms): 3,907 s on 16 vCPUs (Intel Xeon).", "the phases relaxed again in PBEsol, in our DFT code, with steps from PET-MAD (95 atoms): 167 s on 8 vCPUs (Intel Xeon).", "PBEsol relaxations and responses to fields and strains, for 3 phases, in our DFT code (95 atoms): 1,343 s on 16 vCPUs (AMD EPYC).", "the phases relaxed again in LDA, in our DFT code, with steps from PET-MAD (95 atoms): 174 s on 8 vCPUs (Intel Xeon).", "LDA relaxations and responses to fields and strains, for 3 phases, in our DFT code (95 atoms): 1,353 s on 16 vCPUs (AMD EPYC).", "HSE06 single points in our DFT code, with a search for lower electronic states (95 atoms): 1,492 s on 16 vCPUs (AMD EPYC)."]}